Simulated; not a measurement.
{"material": "amorphous Sb₄₁Te₃₁Se₂₈", "nominal_atomic_percent": {"Sb": 41.0, "Se": 28.0, "Te": 31.0}, "how_its_cells_were_made": "A learned potential (a NEP) cooled 6 melts of about 100 atoms (starting temperature 1200 K) at 0.7 to 6.3 K/ps, under 0.3 GPa, and another, PET-MAD, annealed them. VASP, in r²SCAN+rVV10 without spin, then relaxed each glass's atoms and volume at 0 K. The melts were cooled under a load, which was chosen to bring six trial glasses near their measured densities. So fast a quench leaves more disorder than a real glass has, and the composition may really crystallise or unmix.", "cell": "Number 3 of 6. One cell's values scatter about the glass's.", "atoms_in_the_cell": {"Sb": 40, "Se": 27, "Te": 30}, "structure": {"method": "A learned potential's quench, last relaxed in r²SCAN+rVV10 by our DFT code.", "cubic_cell_side_angstrom": 14.669, "positions_angstrom": {"Sb": [[12.11, 3.45, 1.56], [7.94, 4.17, 10.57], [1.19, 12.81, 5.13], [2.88, 0.93, 8.96], [11.36, 1.69, 5.34], [4.57, 9.57, 0.21], [11.86, 0.19, 14.1], [12.18, 6.19, 4.71], [10.76, 9.26, 3.26], [3.06, 1.9, 14.17], [8.14, 1.72, 0.36], [0.94, 4.03, 6.58], [1.07, 12.8, 1.3], [8.17, 12.83, 4.15], [4.88, 10.91, 2.82], [8.75, 11.84, 0.27], [0.65, 9.24, 13.54], [8.62, 4.2, 3.97], [0.74, 5.71, 2.66], [1.37, 11.07, 8.85], [5.29, 6.59, 3.13], [5.43, 0.93, 3.51], [14.46, 5.15, 14.63], [4.78, 9.48, 7.48], [0.34, 6.8, 10.13], [2.61, 5.76, 14.11], [11.07, 11.64, 10.78], [1.2, 1.66, 3.09], [11.87, 4.03, 8.92], [7.94, 8.51, 12.57], [5.13, 13.6, 8.99], [8.62, 13.62, 8.25], [0.6, 2.67, 10.46], [6.38, 5.28, 14.11], [11.21, 10.81, 6.69], [1.45, 7.8, 5.68], [6.46, 6.45, 7.74], [4.77, 13.46, 12.85], [8.29, 9.12, 9.71], [0.08, 12.87, 12.19]], "Se": [[6.73, 3.95, 1.68], [10.46, 8.26, 5.69], [6.5, 7.71, 1.14], [6.66, 14.42, 1.53], [8.35, 11.7, 10.45], [5.76, 13.58, 5.08], [10.44, 4.08, 6.02], [2.75, 11.68, 14.19], [4.35, 8.83, 4.34], [3.47, 11.71, 7.14], [2.66, 8.09, 8.02], [2.7, 0.25, 12.16], [2.75, 5.55, 5.39], [13.65, 2.22, 8.27], [13.86, 3.95, 4.02], [3.18, 14.62, 2.54], [2.13, 7.49, 12.01], [10.59, 1.64, 2.82], [6.38, 14.65, 11.0], [13.91, 10.76, 10.9], [12.87, 14.67, 11.73], [11.25, 11.68, 4.04], [6.66, 11.16, 13.64], [1.54, 11.06, 3.21], [3.99, 11.99, 10.76], [2.78, 3.7, 12.34], [7.45, 10.49, 2.91]], "Te": [[0.29, 1.55, 0.35], [7.66, 6.78, 4.7], [11.17, 9.14, 9.43], [5.4, 6.28, 10.46], [9.03, 5.86, 13.04], [6.01, 2.38, 8.94], [2.14, 4.72, 9.19], [13.47, 8.34, 3.21], [0.6, 13.81, 8.88], [5.09, 9.18, 10.46], [10.99, 2.89, 13.65], [2.99, 4.07, 1.99], [2.07, 8.31, 1.23], [9.11, 6.07, 8.64], [13.09, 7.51, 13.95], [14.36, 10.72, 6.53], [13.41, 11.75, 14.59], [10.34, 5.66, 2.2], [8.16, 11.3, 6.62], [9.23, 14.15, 13.17], [8.76, 0.77, 5.88], [13.88, 14.21, 3.67], [2.77, 1.68, 6.21], [13.86, 6.71, 7.12], [6.43, 2.58, 12.94], [10.09, 2.24, 10.14], [13.34, 4.81, 11.38], [5.92, 3.94, 6.66], [11.46, 13.41, 8.32], [10.3, 9.84, 13.48]]}}, "density": {"method": "The volume that VASP's r²SCAN+rVV10 gave after the learned potential's quench.", "known_error": "It was about 4% under the measured density in 32 chalcogenide glasses and films.", "g_per_cm3": 5.7}, "thermal_conductivity": {"method": "Calculated by the harmonic theory of Allen and Feldman, in r²SCAN+rVV10 without spin, by our plane-wave PAW DFT code. That relaxed the cell's atoms again at its volume, to 0.003 eV/Å, and found its force constants by perturbation theory, at 300 eV and Γ. They were interpolated to 4×4×4 wavevectors, with the long-ranged forces of the Born charges. A mode's diffusivity sums its couplings to the others by the heat flux, and we gave that sum's delta function a Gaussian's standard deviation of 0.31 meV, which is four spacings of the lower half of the modes. The modes have Bose–Einstein statistics, and the structure is frozen at every temperature. Anharmonicity, the long free paths of sound waves, any electrons' heat and a film's interfaces are left out.", "known_error": "It usually reads low, and it failed its check on changes. For about 35 chalcogenide glasses and films at room temperature, it gave a median of about 0.75 of the measured value, and 0.6 to 1.15 for eight in ten. Most bulk selenides read about 0.7, as did Ge₂Sb₂Te₅, the best-measured film, while one laboratory's films and two Te-rich glasses mostly read high. It followed the changes among bulk Ge–Ga–Se glasses, but among like tellurides it did worse than assuming none. Other temperatures are unchecked, and many such glasses soften or crystallise below 600 K.", "at_300_k_w_per_m_k": 0.19, "along_x_y_and_z_at_300_k_w_per_m_k": [0.174, 0.207, 0.188], "by_temperature_w_per_m_k": {"100 K": 0.173, "150 K": 0.183, "200 K": 0.187, "250 K": 0.189, "300 K": 0.19, "400 K": 0.191, "500 K": 0.191, "600 K": 0.192}}, "dielectric_response": {"method": "Perturbation theory in r²SCAN+rVV10 by our DFT code, on one shifted k-point, with the ions' part from the harmonic modes at Γ. One soft mode can dominate that part in a cell.", "known_error": "These weren't checked against measurements, and defect levels in a quenched cell's gap can inflate them. In 99 chalcogenide cells the electronic constant was a median 6% above that of a method in VASP, and the static one 9%. In this cell, the program warned that the k-points may be too few for this response.", "electronic_dielectric_constant": 19.0, "static_dielectric_constant": 52.5, "mean_born_charges_e": {"Sb": 3.64, "Se": -3.0, "Te": -2.15}}, "notes_on_the_results": {"remarks": ["3 of the 6 melts showed Bragg peaks at first, and ended amorphous only when cooled again, faster."]}, "run_times": ["r²SCAN+rVV10 relaxation, perturbation theory with a field and Allen–Feldman sums in our DFT code (97 atoms): 1,197 s on 16 vCPUs (AMD EPYC)."]}